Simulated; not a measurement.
{"formula": "Sc3Ga3Al", "space_group": "C2/m", "property": "Bader charges", "method": {"name": "r²SCAN, with Bader's analysis of the density", "program": "our DFT code", "known_error": "In our tests on over 100 crystals, our DFT code's and VASP's mean charges of an element differed by 0.01 e in the median, and by about 0.3 e at most, in perchlorates, where our DFT code's match a calculation with all the electrons."}, "notes": ["Sites are numbered by element in the order of the structure's list, and are given only where an element's atoms differ by 0.05 e or more.", "A Bader charge is not an oxidation state: in a salt it's usually smaller, and in an alloy it also counts how the atoms share the space.", "Our own script averages the atoms' charges, and gives any maximum of the density on a bond between two like atoms of a non-metal or metalloid to those atoms.", "Electrons between the atoms, as in an electride, count as an atom's unless the density has a maximum there."], "caution": "The crystal's structure or ground state is in some doubt; see the notes after the results.", "structure": {"cell": {"a": 10.333, "b": 4.128, "c": 13.326, "beta": 109.62}, "sites": [["Sc", "4i", 0.0164, 0, 0.3739], ["Sc", "4i", 0.1049, 0, 0.9238], ["Sc", "4i", 0.2347, 0, 0.2228], ["Ga", "4i", 0.3739, 0, 0.4496], ["Ga", "4i", 0.385, 0, 0.9256], ["Ga", "4i", 0.4819, 0, 0.7738], ["Al", "4i", 0.2672, 0, 0.6065]], "relaxed_in": "r²SCAN", "starting_structure": "a calculated one from the Alexandria database"}, "values": {"mean_charges_e": {"Sc": 1.47, "Ga": -1.73, "Al": 0.77}, "charges_of_unlike_sites_e": {"Sc1": 1.44, "Sc2": 1.5, "Sc3": 1.46, "Ga1": -1.88, "Ga2": -1.52, "Ga3": -1.78}, "mean_basin_volumes_Å3": {"Sc": 12.7, "Ga": 27.3, "Al": 13.7}}, "ground_state": {"method": "r²SCAN", "program": "our DFT code", "energy_above_hull_meV_per_atom": 37, "magnetic_order": "antiferromagnetic"}, "notes_on_the_results": {"notes": ["The remaining notes are on the crystal's structure and ground state.", "DFT often gives a metal weak moments that the real one lacks, so this one's may not be real."]}, "run_times": {"this_property": ["Our DFT code, r²SCAN single point with Bader charges (28 atoms, 192 k-points, spin-polarised): 2.1 min on 16 vCPUs (AMD EPYC)."]}}